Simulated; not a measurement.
{"formula": "CdInPS", "space_group": "R3m", "property": "Seebeck coefficient against doping and temperature", "of": {"carriers": "electrons"}, "method": {"name": "Boltzmann equation at a constant relaxation time, on r²SCAN's bands with spin–orbit coupling and without rVV10", "program": "The DFT code and BoltzTraP2 26.3.1"}, "notes": ["BoltzTraP2 interpolated the bands from 197 k-points that symmetry leaves distinct, and misses further points near the edges by about 1 meV.", "Each mass is that of one parabolic band with as many electrons and the same conductivity or Seebeck coefficient.", "The values without an axis are for grains of all orientations side by side.", "While one sign of carrier conducts, the coefficient depends on how the relaxation time changes with energy, and not on its length. The second set of values has scattering in proportion to the density of states, which in doped crystals missed measurements by more, nearly always falling short, and sometimes had the wrong sign.", "The highest power factor is sought among the dopings of 10¹⁷ to 10²¹ per cm³ that give the coefficient the carriers' own sign, and leave the Fermi level within 0.5 eV of the gap.", "Doping only moves the Fermi level in the static crystal's bands, which is crude at 10²¹ per cm³. Phonon drag and polarons are left out, and whether the crystal can be so doped or so heated isn't calculated.", "The remaining notes are on the crystal's structure and ground state.", "The gap in r²SCAN+rVV10 is typically 20 to 30% too narrow, by our tests."], "caution": "Some of these results are doubtful; see the notes after them.", "structure": {"cell": {"a": 4.148, "c": 20.371}, "sites": [["Cd", "3a", 0, 0, 0], ["In", "3a", 0, 0, 0.4966], ["P", "3a", 0, 0, 0.1242], ["S", "3a", 0, 0, 0.6208]], "relaxed_in": "r²SCAN+rVV10", "starting_structure": "a calculated one, made by putting other elements into a structure from the Materials Project or the Crystallography Open Database and relaxing it with the learned potential PET-OMat"}, "values": {"net_doping_per_cm3": [1e+18, 1e+19, 1e+20, 1e+21], "seebeck_coefficient_microvolt_per_K": {"300 K": [-221, -76, -22, null], "600 K": [-312, -138, -45, null], "900 K": [-370, -187, -68, null]}, "seebeck_coefficient_with_scattering_by_density_of_states_microvolt_per_K": {"300 K": [-170, -40, -3, null], "600 K": [-252, -85, -8, null], "900 K": [-304, -124, -15, null]}, "seebeck_coefficient_by_axis_microvolt_per_K": {"a": {"300 K": [-220, -75, -22, null], "600 K": [-310, -137, -45, null], "900 K": [-368, -185, -67, null]}, "c": {"300 K": [-222, -77, -23, null], "600 K": [-314, -141, -46, null], "900 K": [-373, -190, -69, null]}}, "conductivity_over_relaxation_time_1e18_per_ohm_m_s": {"300 K": [0.23, 2.0, 13, null], "600 K": [0.2, 1.9, 12, null], "900 K": [0.19, 1.7, 12, null]}, "conductivity_over_relaxation_time_by_axis_1e18_per_ohm_m_s": {"a": {"300 K": [0.23, 2.0, 12, null], "600 K": [0.21, 1.9, 12, null], "900 K": [0.18, 1.7, 12, null]}, "c": {"300 K": [0.22, 2.0, 13, null], "600 K": [0.2, 1.9, 13, null], "900 K": [0.19, 1.8, 13, null]}}, "undoped_seebeck_coefficient_microvolt_per_K": {"600 K": -644, "900 K": -411}, "undoped_seebeck_coefficient_with_scattering_by_density_of_states_microvolt_per_K": {"600 K": -964, "900 K": -640}, "undoped_seebeck_coefficient_by_axis_microvolt_per_K": {"a": {"600 K": -530, "900 K": -327}, "c": {"600 K": -924, "900 K": -613}}, "undoped_conductivity_over_relaxation_time_1e18_per_ohm_m_s": {"600 K": 4.7e-05, "900 K": 0.0038}, "undoped_conductivity_over_relaxation_time_by_axis_1e18_per_ohm_m_s": {"a": {"600 K": 5e-05, "900 K": 0.0041}, "c": {"600 K": 4.1e-05, "900 K": 0.0034}}, "undoped_carriers_of_each_sign_per_cm3": {"600 K": 190000000000000.0, "900 K": 1.7e+16}, "fermi_level_above_the_conduction_band_bottom_eV": {"300 K": [0.01, 0.13, 0.48, null], "600 K": [-0.05, 0.11, 0.47, null], "900 K": [-0.14, 0.07, 0.45, null]}, "conductivity_mass_in_electron_masses": {"300 K": [0.12, 0.14, 0.22, null], "600 K": [0.14, 0.15, 0.23, null], "900 K": [0.15, 0.16, 0.23, null]}, "seebeck_mass_in_electron_masses": {"300 K": [0.11, 0.12, 0.16, null], "600 K": [0.12, 0.13, 0.16, null], "900 K": [0.13, 0.13, 0.17, null]}, "highest_power_factor_over_relaxation_time_1e10_W_per_m_K2_s": {"300 K": 1.3, "600 K": 3.6, "900 K": 6.5}, "doping_at_that_power_factor_per_cm3": {"300 K": 3e+18, "600 K": 1e+19, "900 K": 2e+19}, "seebeck_coefficient_at_that_power_factor_microvolt_per_K": {"300 K": -133, "600 K": -136, "900 K": -132}, "gap_of_these_bands_eV": 1.15}, "ground_state": {"method": "r²SCAN+rVV10", "program": "dft", "energy_above_hull_meV_per_atom": 12, "magnetic_order": "none"}, "notes_on_the_results": {"notes": ["The bands have a gap of 1.15 eV, against a gap of 1.19 eV without spin–orbit coupling.", "Within 0.3 eV of their bottom, the conduction bands have minima at Γ (one valley).", "The undoped values hang on the gap, and the coefficient above all on the assumption that electrons and holes have the same relaxation time. At 600 and 900 K they hold only for a perfect crystal, since a real one's defects can outnumber so few carriers. At 600 K the coefficient can be tens of μV/K off, since the sums count no state over 18 kT from the Fermi level. At 300 K the gap is too wide for the sums to give them.", "A null Seebeck coefficient at one doping is where the Fermi level would lie over 0.5 eV beyond the gap, which wasn't calculated."], "on_the_method": {"known_error": "In our only tests with gaps over 1 eV in r²SCAN, on three oxides and TiCoSb, whose gaps reach 2.2 eV, it fell short of all 14 measured coefficients, typically by a third."}}, "run_times": {"this_property": ["r²SCAN single point, 2 runs (4 atoms): 5 s (108 k-points) and 9 s (392 k-points) on 4 vCPUs (AMD EPYC).", "r²SCAN single point with band energies, 2 runs (4 atoms, 108 k-points): 5 s (bands at 3 k-points) and 8 s (bands at 68 k-points) on 4 vCPUs (AMD EPYC).", "r²SCAN+SOC single point with band energies, 3 runs (4 atoms, 108 k-points): from 11 s (bands at 18 k-points) to 21 s (bands at 69 k-points) on 4 vCPUs (AMD EPYC), summing to 47 s.", "r²SCAN+SOC single point with band energies (4 atoms, 108 k-points, bands at 86 k-points): 10 s on 16 vCPUs (AMD EPYC).", "BoltzTraP2, band interpolation and Boltzmann transport (4 atoms, 8 bands, 197 irreducible k-points): 12 s on 4 vCPUs (Intel Xeon).", "BoltzTraP2, band interpolation and search for valleys (4 atoms, 8 bands, 197 irreducible k-points): 16 s on 4 vCPUs (Intel Xeon).", "Together these used 9.5 vCPU-minutes."]}}